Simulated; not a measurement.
{"formula": "Gd2Mo4O15", "space_group": "P-1", "property": "effective masses", "method": {"name": "r²SCAN without spin–orbit coupling or phonons, as the bare bands' conductivity masses, averaged over each edge's carriers at 300 K", "program": "The DFT code and BoltzTraP2 26.3.1"}, "notes": ["A carrier's mass is the harmonic mean over directions.", "The distance to the next band is the least at one k-point, among the states within 0.1 eV of the edge.", "Spin–orbit coupling on its heavy atoms can change the masses markedly.", "The moments are held in their order, which a real crystal may have lost at 300 K. Another order, even of nearly the same energy, can halve or double a heavy mass.", "Values are capped at 50 mₑ. A heavier mass is only rough, and the interpolation's noise can make it far too light.", "Coordinates of k are in the reciprocal axes of the conventional cell.", "The remaining notes are on the crystal's structure and ground state.", "The gap in r²SCAN is typically 20 to 30% too narrow, by our tests.", "r²SCAN can choose the wrong magnetic order, or give one to a crystal that really has none."], "caution": "Some of these results are doubtful; see the notes after them.", "structure": {"cell": {"a": 9.343, "b": 10.925, "c": 11.472, "alpha": 104.43, "beta": 109.25, "gamma": 108.98}, "sites": [["Gd", "2i", 0.2142, 0.5561, 0.5895], ["Gd", "2i", 0.2355, 0.724, 0.1754], ["Gd", "2i", 0.3358, 0.1598, 0.7981], ["Mo", "2i", 0.0664, 0.3687, 0.2023], ["Mo", "2i", 0.0859, 0.8116, 0.4473], ["Mo", "2i", 0.0885, 0.032, 0.1818], ["Mo", "2i", 0.2666, 0.4823, 0.9188], ["Mo", "2i", 0.4153, 0.2772, 0.5187], ["Mo", "2i", 0.4768, 0.0654, 0.1338], ["O", "1a", 0, 0, 0], ["O", "2i", 0.03, 0.4348, 0.3419], ["O", "2i", 0.034, 0.6595, 0.4881], ["O", "2i", 0.0529, 0.4204, 0.8864], ["O", "2i", 0.0955, 0.0048, 0.8014], ["O", "2i", 0.1034, 0.1993, 0.666], ["O", "2i", 0.1085, 0.8784, 0.1671], ["O", "2i", 0.1199, 0.7133, 0.9491], ["O", "2i", 0.1486, 0.2453, 0.225], ["O", "2i", 0.189, 0.9656, 0.5939], ["O", "2i", 0.2196, 0.5101, 0.1984], ["O", "2i", 0.2273, 0.8081, 0.3775], ["O", "2i", 0.2453, 0.1179, 0.3807], ["O", "2i", 0.2896, 0.517, 0.7825], ["O", "2i", 0.3258, 0.1101, 0.1651], ["O", "2i", 0.3345, 0.3546, 0.9448], ["O", "2i", 0.3322, 0.7861, 0.7523], ["O", "2i", 0.3409, 0.4036, 0.5474], ["O", "2i", 0.3835, 0.6448, 0.0654], ["O", "2i", 0.4161, 0.0599, 0.9603], ["O", "2i", 0.4159, 0.6648, 0.5213], ["O", "2i", 0.4537, 0.9269, 0.1983], ["O", "2i", 0.4739, 0.2354, 0.6619]], "relaxed_in": "r²SCAN", "starting_structure": "a measured one from the Crystallography Open Database"}, "values": {"electron_mass_mₑ": 21, "electron_masses_by_direction_mₑ": {"at 17° from c": 12, "at 21° from the normal to the bc plane": 20, "at 12° from the normal to the ac plane": "over 50"}, "electron_density_of_states_mass_mₑ": 8.2, "effective_density_of_conduction_states_at_300_K_per_cm3": 5.8e+20, "conduction_bottom_at": "zone-boundary point k = (0.5, −0.5, 0)", "distance_to_the_next_conduction_band_of_its_spin_eV": 0.27, "hole_mass_mₑ": 18, "hole_masses_by_direction_mₑ": {"at 10° from a": 8.2, "at 31° from c": 29, "at 11° from the normal to the ac plane": "over 50"}, "hole_density_of_states_mass_mₑ": 9.1, "effective_density_of_valence_states_at_300_K_per_cm3": 6.8e+20, "valence_top_at": "zone-boundary point k = (0.5, 0, −0.5)", "distance_to_the_next_valence_band_of_its_spin_eV": 0.01}, "ground_state": {"method": "r²SCAN", "program": "dft", "energy_above_hull_meV_per_atom": 0, "magnetic_order": "antiferromagnetic", "kind_of_order_is_decided_in_this_method": false}, "notes_on_the_results": {"notes": ["Electrons, whose edge lies at the zone-boundary point k = (0.5, −0.5, 0): 11.9 mₑ at 17° from c, 20.2 at 21° from the normal to the bc plane and 91 at 12° from the normal to the ac plane, with a harmonic mean of 20.8. Their density-of-states mass, with all bands and valleys, is 8.16 mₑ. At the edge's own wavevector, the next band of its spin lies 0.34 eV higher. Among the states within 0.1 eV of the edge, that vertical distance falls to about 0.27 eV.", "Holes, whose edge lies at the zone-boundary point k = (0.5, 0, −0.5): 8.25 mₑ at 10° from a, 28.6 at 31° from c and 84 at 11° from the normal to the ac plane, with a harmonic mean of 17.9. Their density-of-states mass, with all bands and valleys, is 9.06 mₑ. At the edge's own wavevector, the next band of its spin lies 0.08 eV lower. Among the states within 0.1 eV of the edge, that vertical distance falls to about 0.01 eV.", "A check of the slopes at some points suggests that the interpolation makes the holes about 10% too heavy.", "The remaining notes are on the crystal's structure and ground state.", "The magnetic order is undecided, since the lowest states are too close to rank with confidence."], "on_the_method": {"known_error": "We have no test on magnets or on bands as narrow as its electrons' and holes', whose masses depend strongly on the functional, and whose real carriers often hop as small polarons."}}, "run_times": {"this_property": ["r²SCAN single point with band energies, 8 runs (63 atoms, 48 k-points, spin-polarised): from 17 min (bands at 36 k-points) to 24 min (bands at 108 k-points) on 16 vCPUs (AMD EPYC), summing to 2.9 h.", "BoltzTraP2, band interpolation and Boltzmann transport (63 atoms, 30 bands, 128 irreducible k-points): 8 s on 4 vCPUs (AMD EPYC).", "Together these used 46 vCPU-hours."]}}